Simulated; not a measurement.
{"formula": "CaNi3Ge2", "space_group": "P6_3/mmc", "property": "plasma frequency and Fermi velocity", "method": {"name": "r²SCAN", "program": "The DFT code and BoltzTraP2 26.3.1", "known_error": "In our tests on 28 metals, its plasma frequencies missed the measured ones by 13% in the median and were mostly too high, most of all in the magnets Fe and FeSn, at 1.7 and 2.6 times the measured."}, "notes": ["BoltzTraP2 interpolated the bands from 224 irreducible k-points. The sums over the Fermi surface are at 300 K, without spin–orbit coupling. The plasma frequency is Drude's, unscreened. All electrons are taken to have one mean free path λ, which isn't calculated. Correlations that make electrons heavier are left out."], "values": {"plasma_frequency_eV": 5.03, "rms_fermi_velocity_1e5_m_per_s": 5.93, "resistivity_times_mean_free_path_1e-16_ohm_m2": 12.4, "lowest_plasma_frequency_eV": 1.74, "highest_plasma_frequency_eV": 6.04, "resistivity_times_mean_free_path_along_best_axis_1e-16_ohm_m2": 8.88, "resistivity_times_mean_free_path_along_worst_axis_1e-16_ohm_m2": 61.9}, "structure": {"cell": {"a": 3.984, "c": 13.526}, "sites": [["Ca", "2b", 0, 0, 0.25], ["Ni", "2a", 0, 0, 0], ["Ni", "4f", "1/3", "2/3", 0.0756], ["Ge", "4f", "1/3", "2/3", 0.6004]], "relaxed_in": "r²SCAN", "starting_structure": "a calculated one from the Open Quantum Materials Database"}, "ground_state": {"method": "r²SCAN", "program": "dft", "energy_above_hull_meV_per_atom": 0, "magnetic_order": "none"}, "notes_on_the_results": {"notes": ["The plasma frequency is 6.04 eV in the ab plane and 1.74 along c, with a root mean square of 5.03. On their own k-mesh, these sums have 0.43 states per eV and atom at the Fermi level.", "The resistivity times λ is 8.88 × 10⁻¹⁶ Ω m² in the ab plane and 61.9 along c, with a harmonic mean of 12.4."]}, "run_times": {"this_property": ["r²SCAN single point with band energies (12 atoms, 300 k-points, bands at 57 k-points): 22 s on 4 vCPUs (AMD EPYC).", "r²SCAN single point with band energies, 4 runs (12 atoms, 300 k-points): from 11 s (bands at 99 k-points) to 28 s (bands at 320 k-points) on 16 vCPUs (AMD EPYC), summing to 77 s.", "BoltzTraP2, band interpolation and Boltzmann transport, 3 runs (12 atoms, 9 bands): from 5 s (57 irreducible k-points) to 6 s (224 irreducible k-points) on 4 vCPUs (AMD EPYC), summing to 17 s.", "Together these used 23 vCPU-minutes."]}}